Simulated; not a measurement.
{"formula": "Ta2NbB2", "space_group": "P4/mbm", "property": "relaxed structure and formation energy", "method": {"name": "r²SCAN", "program": "dft", "known_error": "On alloys and other crystals with few anions or none in our tests, it missed measured formation enthalpies by 0.05 eV per atom and volumes by 1.5% on average. Its competing phases and elements may have used any of our builds. Put on one zero, their energies agreed within 0.13 meV per atom in nine of ten, but about one magnetic run in fifty ended in another state."}, "notes": ["A learned potential took the relaxation's first steps, and DFT finished it. No distortion of lower symmetry was looked for, except any that an order of spins or orbitals brings, so the crystal may be unstable against one.", "The values with spin–orbit coupling rest on a further run, with no atom moved. All the others leave it out.", "The hull is built from a list of measured and predicted phases of these elements, in the same method. Most of those were relaxed by a learned potential and then loosely by DFT, which in a few left the potential's cell as it was.", "In our tests the cohesive energies of 22 transition metals missed by 0.4 eV per atom on average, and a compound carries its elements' errors in proportion.", "The states at the Fermi level are averaged over about 0.1 eV.", "The formation energy is relative to bcc Ta, bcc Nb and α-rhombohedral B.", "Our list of phases has no other structure of this formula, so none was compared."], "values": {"formation_energy_eV_per_atom": -0.728, "energy_above_hull_meV_per_atom": 4, "cohesive_energy_eV_per_atom": 7.67, "band_gap_eV": 0.0, "states_at_fermi_level_per_eV_per_atom": 0.24, "unenhanced_sommerfeld_coefficient_mJ_per_K2_per_mol_of_atoms": 0.57, "density_g_per_cm3": 12.57, "volume_Å3_per_atom": 12.59, "magnetic_order": "none", "formation_energy_with_spin_orbit_eV_per_atom": -0.727, "band_gap_with_spin_orbit_eV": 0.0, "states_at_fermi_level_with_spin_orbit_per_eV_per_atom": 0.25, "dimensions_of_bonding": 3, "is_polar": false, "nearest_neighbours_Å": {"B–B": 1.87, "Ta–B": 2.45, "Nb–B": 2.52}, "neighbours": {"Ta": "6 B (4 at 2.45 and 2 at 2.50 Å), 4 Nb at 2.81 Å and 7 Ta (1 at 3.12, 4 at 3.22 and 2 at 3.28 Å)", "Nb": "4 B at 2.52 Å, 8 Ta at 2.81 Å and 2 Nb at 3.28 Å", "B": "1 B at 1.87 Å, 6 Ta (4 at 2.45 and 2 at 2.50 Å) and 2 Nb at 2.52 Å"}, "lowest_mixture_of_other_formulas": [{"formula": "Ta3B2", "space_group": "P4/mbm", "share_of_atoms": 0.667, "formation_energy_eV_per_atom": -0.741, "structure_is_from": "the Materials Project"}, {"formula": "Nb3B2", "space_group": "P4/mbm", "share_of_atoms": 0.333, "formation_energy_eV_per_atom": -0.713, "structure_is_from": "the Materials Project"}], "energy_above_that_mixture_meV_per_atom": 4}, "structure": {"cell": {"a": 6.195, "c": 3.279}, "sites": [["Ta", "4g", 0.178, 0.678, 0], ["Nb", "2b", 0, 0, 0.5], ["B", "4h", 0.3932, 0.8932, 0.5]], "relaxed_in": "r²SCAN", "before_relaxation": {"source": "a calculated one from the Open Quantum Materials Database", "space_group": "P4/mbm", "cell": {"a": 6.22, "c": 3.291}, "sites": [["Ta", "4g", 0.1783, 0.6783, 0], ["Nb", "2b", 0, 0, 0.5], ["B", "4h", 0.3935, 0.8935, 0.5]]}}, "notes_on_the_results": {"notes": ["The relaxed crystal is itself among the listed phases, one from OQMD.", "No lower state came from starting with parallel spins."]}, "run_times": {"relaxation_and_ground_state": ["The learned potential PET-MAD, first guess at the structure, which DFT may not use (10 atoms): 12 s on 4 vCPUs (AMD EPYC).", "r²SCAN single point, 5 runs (10 atoms): from 7 s (252 k-points, light settings) to 13 s (704 k-points) on 4 vCPUs (AMD EPYC), summing to 47 s.", "r²SCAN relaxation (10 atoms, 300 k-points, 5 steps): 14 s on 4 vCPUs (AMD EPYC).", "r²SCAN single point with band energies (10 atoms, 350 k-points, bands at 183 k-points): 5 s on 16 vCPUs (AMD EPYC).", "r²SCAN single point with density of states (10 atoms, 225 k-points, 1,800-point k-mesh for the density of states): 13 s on 4 vCPUs (AMD EPYC).", "r²SCAN+SOC single point with density of states (10 atoms, 225 k-points, 1,800-point k-mesh for the density of states): 13 s on 16 vCPUs (AMD EPYC).", "Together these used 11 vCPU-minutes."]}}